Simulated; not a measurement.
{"formula": "Tc", "space_group": "P6_3/mmc", "property": "sound speeds, the Debye temperature, and rough estimates of the thermal conductivity", "method": {"name": "Christoffel's equation for sound, starting from the crystal as relaxed in LDA", "program": "dft", "run_in": "LDA", "by_quantity": ["Debye temperature, longitudinal speed of sound, transverse speed of sound: LDA, from the elastic constants"], "in_general": "The elastic constants, from strained cells in the ground state's own method, give the speeds and the Debye temperature. Cahill's model gives the conductivity of a glass, and Slack's formula a rough one for the crystal, with no scattering calculated and the anharmonicity guessed from Poisson's ratio. In our test on 51 measured crystals, with r²SCAN's elastic constants, Slack's was typically off by a factor of 2.6, either way. The ground state's own program gives the stresses. Our own scripts fit the elastic constants to them, and apply the published formulas."}, "structure": {"cell": {"a": 2.71, "c": 4.331}, "sites": [["Tc", "2c", "1/3", "2/3", 0.25]], "relaxed_in": "LDA", "starting_structure": "a measured one from the Crystallography Open Database"}, "values": {"longitudinal_sound_speed_of_a_polycrystal_in_km/s": 6.84, "shear_sound_speed_of_a_polycrystal_in_km/s": 3.64, "Debye_mean_of_the_sound_speeds_in_km/s": 4.07, "highest_sound_speed_in_any_direction_in_km/s": 7.25, "lowest_sound_speed_in_any_direction_in_km/s": 3.52, "acoustic_impedance_of_a_polycrystal_in_MRayl": 80.8, "Debye_temperature_from_the_elastic_constants_in_K": 505, "least_lattice_thermal_conductivity_at_300_K_by_Cahill's_model_in_W/(m_K)": 1.13, "lattice_thermal_conductivity_at_300_K_by_Slack's_formula_in_W/(m_K)": null}, "notes_on_the_results": {"notes": ["Sound, from the elastic constants by the DFT code's LDA: in a polycrystal 6.84 km/s lengthwise and 3.64 in shear, from a bulk modulus of 343 GPa, a shear modulus of 157 GPa and a density of 11.81 g/cm³. Its acoustic impedance is 80.8 MRayl.", "The three waves' speeds in km/s are 6.86, 3.54 and 3.52 along a; 7.25, 3.52 and 3.52 along c. Over all directions they range from 3.52 to 7.25.", "Debye temperature: 505 K, from a mean speed of 4.07 km/s, which is over the single crystal's directions and weights the slowest waves most.", "Cahill's model gives 1.13 W/(m K) at 300 K for the conductivity that its lattice would have as a glass, which is roughly the least that it could have.", "In LDA it is a metal, whose electrons carry and scatter heat, so Slack's estimate is left out."]}, "run_times": {"this_calculation": ["LDA relaxation in a fixed cell for the elastic constants, 2 runs (2 atoms, 17,100 k-points, 1 step): 5 to 10 s each on 4 vCPUs.", "LDA relaxation in a fixed cell for the elastic constants, 2 runs (2 atoms, 17,100 k-points): 50 s (8 steps) and 65 s (7 steps) on 16 vCPUs.", "Together these used 32 vCPU-minutes."]}}